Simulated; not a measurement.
{"formula": "Ca2Pt6Si3", "space_group": "P-62m", "property": "relaxed structure and formation energy", "method": {"name": "r²SCAN", "program": "our DFT code", "known_error": "On alloys and other crystals with few anions or none in our tests, it missed measured formation enthalpies by 0.05 eV per atom and volumes by 1.5% on average. Its competing phases and elements may have used any of our builds. Put on one zero, their energies agreed within 0.13 meV per atom in nine of ten, but about one magnetic run in fifty ended in another state."}, "notes": ["A learned potential took the relaxation's first steps, and DFT finished it. No distortion of lower symmetry was looked for, except any that an order of spins or orbitals brings, so the crystal may be unstable against one.", "The values with spin–orbit coupling rest on a further run, with no atom moved. All the others leave it out. In our tests on six compounds, our DFT code and VASP differed by 0.01 eV per atom on average in the coupling's effect on the formation energy.", "The hull is built from a list of measured and predicted phases of these elements, in the same method. Most of those were relaxed by a learned potential and then loosely by DFT, which in a few left the potential's cell as it was.", "In our tests the cohesive energies of 22 transition metals missed by 0.4 eV per atom on average, and a compound carries its elements' errors in proportion.", "The states at the Fermi level are averaged over about 0.1 eV.", "A label such as Pt1 counts that element's sites, in the structure's order.", "The formation energy is relative to fcc Ca, fcc Pt and diamond Si.", "Our list of phases has no other structure of this formula, so none was compared."], "structure": {"cell": {"a": 7.314, "c": 4.167}, "sites": [["Ca", "2c", "1/3", "2/3", 0], ["Pt", "3f", 0.2169, 0, 0], ["Pt", "3g", 0.6896, 0, 0.5], ["Si", "3g", 0.3708, 0, 0.5]], "relaxed_in": "r²SCAN", "before_relaxation": {"source": "a calculated one from the Alexandria database", "space_group": "P-62m", "cell": {"a": 7.357, "c": 4.208}, "sites": [["Ca", "2c", "1/3", "2/3", 0], ["Pt", "3f", 0.217, 0, 0], ["Pt", "3g", 0.6885, 0, 0.5], ["Si", "3g", 0.3698, 0, 0.5]]}}, "values": {"formation_energy_eV_per_atom": -0.94, "energy_above_hull_meV_per_atom": 71, "cohesive_energy_eV_per_atom": 5.69, "band_gap_eV": 0.0, "states_at_fermi_level_per_eV_per_atom": 0.33, "unenhanced_sommerfeld_coefficient_mJ_per_K2_per_mol_of_atoms": 0.79, "density_g_per_cm3": 11.48, "volume_Å3_per_atom": 17.55, "magnetic_order": "none", "formation_energy_with_spin_orbit_eV_per_atom": -0.909, "band_gap_with_spin_orbit_eV": 0.0, "states_at_fermi_level_with_spin_orbit_per_eV_per_atom": 0.34, "dimensions_of_bonding": 3, "is_polar": false, "nearest_neighbours_Å": {"Pt–Si": 2.33, "Ca–Pt": 2.96}, "neighbours": {"Ca": "9 Pt (3 at 2.96 and 6 at 3.27 Å) and 6 Si at 3.11 Å", "Pt1": "2 Si at 2.37 Å (123° apart), 6 Pt (2 at 2.75 and 4 at 2.90 Å) and 2 Ca at 2.96 Å", "Pt2": "3 Si (1 at 2.33 and 2 at 2.52 Å), 4 Pt at 2.90 Å and 4 Ca at 3.27 Å", "Si": "5 Pt (1 at 2.33, 2 at 2.37 and 2 at 2.52 Å) and 4 Ca at 3.11 Å"}, "lowest_mixture_of_other_formulas": [{"formula": "CaPt2Si", "space_group": "Cmcm", "share_of_atoms": 0.566, "formation_energy_eV_per_atom": -1.082, "structure_is_from": "our own calculations"}, {"formula": "Ca3Pt23Si11", "space_group": "Fm-3m", "share_of_atoms": 0.374, "formation_energy_eV_per_atom": -0.909, "structure_is_by_analogy": true}, {"formula": "CaPt3Si2", "space_group": "C2/m", "share_of_atoms": 0.061, "formation_energy_eV_per_atom": -0.988, "structure_is_by_analogy": true}], "energy_above_that_mixture_meV_per_atom": 71}, "notes_on_the_results": {"notes": ["The relaxed crystal is itself among the listed phases, one from Alexandria.", "No lower state came from starting with parallel spins."]}, "run_times": {"relaxation_and_ground_state": ["The learned potential PET-MAD, first guess at the structure, which DFT may not use (11 atoms): 10 s on 4 vCPUs (Intel Xeon).", "Our DFT code, r²SCAN single point, 5 runs (11 atoms): from 17 s (225 k-points, light settings) to 30 s (225 k-points, spin-polarised, light settings) on 4 vCPUs, summing to 2.0 min.", "Our DFT code, r²SCAN relaxation (11 atoms, 225 k-points, 5 steps): 19 s on 4 vCPUs (AMD EPYC).", "Our DFT code, r²SCAN single point with band energies (11 atoms, 270 k-points, bands at 120 k-points): 16 s on 16 vCPUs (AMD EPYC).", "Our DFT code, r²SCAN single point with density of states (11 atoms, 112 k-points, 896-point k-mesh for the density of states): 23 s on 4 vCPUs (AMD EPYC).", "Our DFT code, r²SCAN+SOC single point with density of states (11 atoms, 112 k-points, 896-point k-mesh for the density of states): 26 s on 16 vCPUs (AMD EPYC).", "Together these used 23 vCPU-minutes."]}}